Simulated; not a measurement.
{"film": "amorphous In–Ga–Zn oxide (In:Ga:Zn = 4:1:1)", "defect": "an added water molecule", "series": "Water molecules in amorphous In–Ga–Zn oxide (In:Ga:Zn = 4:1:1), from site to site", "method": "Plane-wave PAW DFT in our DFT code, at the one k-point (¼, ¼, ¼) and at the film's own fixed lattice. r²SCAN found the structures, with the middle of a smooth cutoff at 330 eV in the searches and then at 540 eV. HSE06, DD-PBE0 and HISS are single points at those structures, at 510 eV. DD-PBE0 has 1/ε∞ = 0.257 of exact exchange, by the film's calculated ε∞, and HISS is a double range-separated hybrid. An even number of electrons was relaxed without spin, and then tested for a lower magnetic state in r²SCAN, but not in the hybrids. \"HSE06, relaxed\" is no single point, but has each structure converged again in HSE06. At each charge DFT relaxed starting structures about the site. Where a first round of those gave a form of the wanted sort, with an even number of electrons, a learned potential proposed more. The lowest form of that sort was taken, which needn't be the lowest in the cell. Where hops were searched, it then settled, step by step, into any lower minimum that it reaches with its charge kept, either over less than 0.2 eV or, if that minimum is no hop away, by a way no higher than its lowest hop. The film wasn't annealed about it. Only the neutral molecule was searched, whole or split into two hydroxyls. For those, each H in turn was also tried on every O within 6 Å of the chosen one, so they needn't be neighbours. The first starts lay within about 3.5 Å of the chosen O, and were followed wherever they relaxed to. No dispersion correction was added, which would lower a molecule's energy in the film. Its turning and rattling are treated as harmonic vibrations, which is crude in a wide void. A formation energy counts from the free molecule at rest. The edges are from a 2×2×2 mesh through Γ. Electrons that spread over more than a quarter of the atoms are the band's, and give no value. Atoms' charges and spins, lengths and harmonic wavenumbers are r²SCAN's, the last with all but the defect's own atoms held. A free energy adds the ideal gases, those atoms' modes and an O₂'s spin states, less the chosen O's three modes for each O of the film that those atoms include or replace, and no other change in the film's vibrations or edges. To see whether the glass itself had relaxed, each of r²SCAN's forms was undone and relaxed, which can miss a gain. A form one hop away wasn't, and may include one. It's the end of a hop that was recorded, and others may end lower. In, Ga and Zn count as bonded to O, F or N within 2.65, 2.35 and 2.5 Å, and to Cl within 0.35 more. Two anions are bonded within 2.1 Å, or 2.3 with Cl. A metal's count of O leaves out an added O₂. Its bond to O is broken or made if it passes that length by 0.15 Å on both sides. Coordinates are in Å from the middle of the defect's anions, or from the O that has most of a lone hole, as are a form's distances to the chosen site and to other forms. The film's change leaves out any atom that is added or taken out, with its bonds.", "film's_making": "The film is modelled by 7 cubic, periodic and stoichiometric cells of 174 atoms, with no surface and no hydrogen of their own. A learned potential cooled each from a melt, at 10 K/ps from 1,900 to 700 K, at no pressure. 1 more of this film's cells was dropped for beginning to crystallise. r²SCAN relaxed the cells to zero pressure, though a cube keeps a shear stress of about 1 GPa, and aged them: it put a vacancy (neutral, and +2) or a proton at each O, or a hydride beside each metal atom, relaxed, undid that and relaxed again, and kept any form that was over 0.04 eV lower with no O–O or metal–metal bond. A wider search can still find lower ones. A sputtered or ALD film isn't made so, and its structure may differ.", "known_errors": "At 30 sites of ten such defects in three compositions, r²SCAN's search was repeated with up to twice the starts and other random shakes. Of their 55 forms, 51 kept their energy within 0.05 eV. The other four differed by 0.3 to 0.5 eV (20 to 35% of r²SCAN's mean gap), two each way, so a search can miss a lower form. In cells four times as large, relaxed again in r²SCAN at the lower cutoff and with no new search, 55 formation energies moved by 0.13 eV, and 39 levels by 0.12 (root mean squares; both about 9% of that gap). Those of charged added O, of two holes and of two trapped electrons moved by up to 0.5. At the same structures, 16 r²SCAN levels differed in VASP by 0.04 eV, and 47 formation energies by 0.08 (root mean squares; 3 and 6% of that gap).", "lab_check": "No energy or level of this defect in an amorphous film was compared with a measurement, so those and their trends with composition are unchecked. In crystals, the enthalpies of making Zn(OH)₂, GaOOH and In(OH)₃ from their metals' oxides and water vapour were compared with measured ones, at 298 K and with r²SCAN's harmonic modes. HSE06's were 20% off (0.14 eV for each H₂O; a root mean square), within our bar of 0.2 eV, DD-PBE0's 19%, HISS's 18% and r²SCAN's 6%. HSE06's changes between metals were off by 97% of the measured changes (0.2 eV), which misses our bar of 50%, mostly as it binds GaOOH's water too weakly. The other hybrids' were about as far off, and r²SCAN's by 25%.", "cell": {"atoms": "In48 Ga12 Zn12 O102", "side_Å": 13.16, "film's_density_g/cm³": 6.37}, "site": "cell 1, site 143, an O that was chosen beside its cell's widest void", "cell's_gap_eV": {"r²SCAN": 1.07, "HSE06": 2.11, "DD-PBE0": 2.86, "HISS": 2.98, "HSE06, relaxed": 2.19}, "charges": [{"charge": "0", "starting_structures": "170", "it_is": "two hydroxyls", "its_anions": [{"atom": "O", "its_metals_(and_how_many_O_each_has)": "In at 2.25 Å (6 O), In at 2.28 Å (6 O), In at 2.46 Å (6 O)", "Bader_charge_e": -1.3}, {"atom": "O", "its_metals_(and_how_many_O_each_has)": "In at 2.30 Å (6 O), In at 2.36 Å (6 O), In at 2.43 Å (6 O), In at 2.55 Å (6 O)", "Bader_charge_e": -1.32}], "hydrogen": [{"nearest_O_Å": 0.978, "next_O_Å": 1.99, "between_those_O_Å": 2.94, "nearest_O's_metals": "In at 2.25 Å (6 O), In at 2.28 Å (6 O), In at 2.46 Å (6 O)", "other_H_Å": 8.58, "Bader_charge_e": 0.58}, {"nearest_O_Å": 1.016, "next_O_Å": 1.55, "between_those_O_Å": 2.56, "nearest_O's_metals": "In at 2.30 Å (6 O), In at 2.36 Å (6 O), In at 2.43 Å (6 O), In at 2.55 Å (6 O)", "other_H_Å": 8.58, "Bader_charge_e": 0.62}], "from_the_chosen_site_Å": 1.72, "film's_change": {"furthest_move": "O by 1.18 Å", "move_over_0.5_Å": "5 O, 2 Zn and 2 In", "bonds_broken": "2 In–O and 2 Zn–O", "bonds_made": "4 In–O and 2 Zn–O"}, "atoms_within_3.5_Å_xyz": "In -1.29 -0.32 0.24; O 0.20 -1.10 -0.96; O -0.54 0.61 2.03; O 1.98 1.54 0.58; O -2.19 1.25 -0.81; O 0.84 2.07 -1.99; O -1.81 -2.29 0.80; In 1.34 -2.77 -0.41; O 2.81 -1.42 0.37; In 0.65 2.47 1.90; In -0.96 2.90 -1.35; In -0.63 -1.90 -2.73; O 0.90 -1.67 2.94", "its_own_atoms'_wavenumbers_cm⁻¹": [3459, 2723, 1260, 1135, 886, 830, 368, 366, 330, 317, 272, 258], "formation_energy_eV": {"r²SCAN": -1.5, "HSE06": -1.33, "DD-PBE0": -1.38, "HISS": -1.88, "HSE06, relaxed": -1.29}, "to_add_for_a_free_energy_eV": {"against": "0.01 bar of H₂O"}, "lowest_form_of_the_other_sort": {"it_is": "a whole molecule", "its_anions": [{"atom": "O", "its_metals_(and_how_many_O_each_has)": "In at 2.32 Å (6 O)", "Bader_charge_e": -1.28}], "hydrogen": [{"nearest_O_Å": 1.048, "next_O_Å": 1.44, "between_those_O_Å": 2.46, "nearest_O's_metals": "In at 2.32 Å (6 O)", "other_H_Å": 1.634, "Bader_charge_e": 0.65}, {"nearest_O_Å": 0.976, "next_O_Å": 2.12, "between_those_O_Å": 3.1, "nearest_O's_metals": "In at 2.32 Å (6 O)", "other_H_Å": 1.634, "Bader_charge_e": 0.59}], "from_the_chosen_site_Å": 2.19, "film's_change": {"furthest_move": "O by 0.60 Å", "move_over_0.5_Å": "3 O", "bonds_made": "2 In–O"}, "its_own_atoms'_wavenumbers_cm⁻¹": [3513, 2184, 1655, 1134, 845, 664, 386, 248, 177], "formation_energy_eV": {"r²SCAN": -0.56, "HSE06": -0.23, "DD-PBE0": -0.26, "HISS": -0.44}, "to_add_for_a_free_energy_eV": {"against": "0.01 bar of H₂O"}}}], "two_hydroxyls_over_the_whole_molecule_eV": {"r²SCAN": -0.94, "HSE06": -1.1, "DD-PBE0": -1.12, "HISS": -1.45}, "notes": ["In the form of the other sort, relaxing in HSE06 led to another structure, with a move of 0.7 Å, so that has no value."], "note_on_the_runs": "A run of rough relaxations has up to four, with the time of all and the steps of the longest.", "run_times": ["rough r²SCAN relaxations of a search, in our DFT code, 47 runs (174 to 177 atoms): 277 to 2,012 s each on 4 vCPUs (AMD EPYC, Intel Xeon).", "relaxations with a learned potential, and not DFT (177 atoms): 10 s on one shared H100.", "r²SCAN relaxation and single point, in our DFT code, 3 runs (174 to 177 atoms): 176 to 363 s each on 8 vCPUs (AMD EPYC, Intel Xeon).", "single points in HSE06, DD-PBE0, HISS, with the search for lower states, in our DFT code, 2 runs (177 atoms): 74 to 80 s each on one H100.", "HSE06 relaxation and single point, in our DFT code, 2 runs (177 atoms): 27 to 29 s each on one H100.", "r²SCAN force constants by finite differences, in our DFT code, 3 runs (174 to 177 atoms): 189 to 2,507 s each on 8 vCPUs (AMD EPYC, Intel Xeon).", "the molecule H₂O in each method, with its modes, in our DFT code (3 atoms): 562 s on 8 vCPUs (Intel Xeon).", "rough r²SCAN relaxations of a search, in our DFT code (174 atoms): 38 s on 8 vCPUs (AMD EPYC).", "r²SCAN relaxation and single point, in our DFT code (174 atoms): 14 s on one H200.", "single points in HSE06, DD-PBE0, HISS, with the search for lower states, in our DFT code (174 atoms): 53 s on one H200.", "HSE06 relaxation and single point, in our DFT code (174 atoms): 26 s on one H200.", "single points in r²SCAN, HSE06, DD-PBE0, HISS, with the search for lower states, in our DFT code (174 atoms): 149 s on one H200.", "single points in HSE06, with the search for lower states, in our DFT code (174 atoms): 40 s on one H200."]}